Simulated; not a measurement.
{"formula": "ZrPd3", "space_group": "P6_3/mmc", "property": "phonon spectrum", "method": {"name": "harmonic phonons by finite displacements in r²SCAN", "program": "The DFT code for the forces and phonopy 4.13 for the interpolation, with our own scripts for the force constants and sums", "known_error": "In our tests on crystals that r²SCAN makes metals without moments, the entropy at 298 K was typically 2% from the measured one and at worst 13% too low (13 crystals), the highest optical frequency at Γ, without any longitudinal shift, typically 4% and at worst 14% (14), and the zone's boundary wasn't tested."}, "notes": ["The force constants are from frozen waves at 4 distinct wavevectors, on a superlattice that is at least 11 Å across.", "The electrons are smeared by 0.15 eV, which weakens any anomaly that comes from the Fermi surface.", "The sums over the modes are given whether or not the crystal survives to each temperature, and leave out anharmonicity, thermal expansion and the electrons' part.", "The k-points can move a metal's low modes far: in our tests a denser mesh raised one by half in one metal, and made a large imaginary one real in another.", "An instability that the Fermi surface causes between the calculated wavevectors could be missed, as could a weak one to a uniform strain.", "The Debye temperature is that of a Debye spectrum with the same mean frequency, and can lie far from the usual one, which rests on the sound waves.", "The dispersion's lines are in the reciprocal axes of the conventional cell, and run from Γ up to the wave that doubles the primitive cell. A point with * is interpolated, which is least sure for the lowest branches, and can make a real mode imaginary."], "structure": {"cell": {"a": 5.643, "c": 9.282}, "sites": [["Zr", "2a", 0, 0, 0], ["Zr", "2c", "1/3", "2/3", 0.25], ["Pd", "6g", 0.5, 0, 0], ["Pd", "6h", 0.8304, 0.6608, 0.25]], "relaxed_in": "r²SCAN", "starting_structure": "a measured one from the Crystallography Open Database"}, "values": {"has_imaginary_modes": false, "highest_frequency_cm-1": 212, "optical_frequencies_at_gamma_cm-1": [72, 72, 87, 87, 100, 102, 104, 104, 109, 109, 113, 113, 119, 127, 127, 128, 130, 130, 135, 135, 141, 145, 146, 147, 147, 148, 148, 155, 155, 155, 162, 180, 182, 182, 186, 186, 191, 195, 195, 198, 198, 198, 204, 207, 212], "frequencies_at_zone_boundary_cm-1": {"A": [44, 44, 44, 44, 90, 90, 100, 100, 100, 100, 108, 108, 113, 113, 113, 113, 123, 123, 127, 127, 127, 127, 140, 140, 143, 143, 143, 143, 147, 147, 147, 147, 168, 168, 190, 190, 190, 190, 191, 191, 193, 193, 193, 193, 201, 201, 209, 209], "M": [76, 82, 83, 83, 99, 107, 109, 117, 118, 120, 121, 121, 123, 123, 130, 131, 132, 134, 134, 134, 139, 139, 144, 146, 148, 153, 155, 156, 157, 163, 163, 165, 167, 175, 178, 180, 181, 181, 182, 183, 187, 187, 188, 192, 194, 197, 199, 205], "L": [90, 90, 90, 90, 92, 92, 97, 97, 113, 113, 122, 122, 124, 124, 132, 132, 135, 135, 138, 138, 147, 147, 151, 151, 151, 151, 153, 153, 159, 159, 163, 163, 167, 167, 178, 178, 181, 181, 183, 183, 185, 185, 192, 192, 197, 197, 201, 201]}, "dispersion_cm-1": {"(ζ, 0, 0)": {"ζ = 0": [0, 0, 0, 72, 72, 87, 87, 100, 102, 104, 104, 109, 109, 113, 113, 119, 127, 127, 128, 130, 130, 135, 135, 141, 145, 147, 147, 147, 148, 148, 155, 155, 155, 162, 180, 182, 182, 186, 186, 191, 195, 195, 198, 198, 198, 204, 207, 212], "ζ = 1/4*": [42, 48, 84, 89, 95, 97, 99, 104, 104, 111, 115, 115, 116, 117, 120, 122, 129, 131, 132, 132, 135, 136, 138, 142, 143, 147, 149, 149, 153, 155, 161, 163, 166, 168, 178, 179, 182, 184, 186, 187, 190, 192, 194, 197, 198, 199, 202, 206], "ζ = 1/2": [76, 82, 83, 83, 99, 107, 109, 117, 118, 120, 121, 121, 123, 123, 130, 131, 132, 134, 134, 134, 139, 139, 144, 146, 148, 153, 155, 156, 157, 163, 163, 165, 167, 175, 178, 180, 181, 181, 182, 183, 187, 187, 188, 192, 194, 197, 199, 205]}, "(ζ, ζ, 0)": {"ζ = 0": [0, 0, 0, 72, 72, 87, 87, 100, 102, 104, 104, 109, 109, 113, 113, 119, 127, 127, 128, 130, 130, 135, 135, 141, 145, 147, 147, 147, 148, 148, 155, 155, 155, 162, 180, 182, 182, 186, 186, 191, 195, 195, 198, 198, 198, 204, 207, 212], "ζ = 1/3*": [87, 87, 94, 102, 102, 104, 108, 116, 116, 116, 121, 121, 121, 126, 126, 127, 130, 131, 131, 142, 144, 144, 144, 147, 147, 155, 159, 159, 168, 168, 169, 170, 170, 171, 171, 174, 176, 185, 185, 186, 187, 188, 188, 190, 190, 195, 195, 195], "ζ = 1/2": [76, 82, 83, 83, 99, 107, 109, 117, 118, 120, 121, 121, 123, 123, 130, 131, 132, 134, 134, 134, 139, 139, 144, 146, 148, 153, 155, 156, 157, 163, 163, 165, 167, 175, 178, 180, 181, 181, 182, 183, 187, 187, 188, 192, 194, 197, 199, 205]}, "(0, 0, ζ)": {"ζ = 0": [0, 0, 0, 72, 72, 87, 87, 100, 102, 104, 104, 109, 109, 113, 113, 119, 127, 127, 128, 130, 130, 135, 135, 141, 145, 147, 147, 147, 148, 148, 155, 155, 155, 162, 180, 182, 182, 186, 186, 191, 195, 195, 198, 198, 198, 204, 207, 212], "ζ = 1/4*": [23, 23, 47, 62, 62, 93, 93, 104, 105, 105, 107, 107, 108, 114, 115, 115, 126, 127, 127, 128, 128, 133, 138, 139, 139, 145, 145, 145, 147, 147, 152, 152, 153, 172, 184, 185, 185, 188, 188, 191, 193, 193, 197, 197, 201, 202, 208, 210], "ζ = 1/2": [44, 44, 44, 44, 90, 90, 100, 100, 100, 100, 108, 108, 113, 113, 113, 113, 123, 123, 127, 127, 127, 127, 140, 140, 143, 143, 143, 143, 147, 147, 147, 147, 168, 168, 190, 190, 190, 190, 191, 191, 193, 193, 193, 193, 201, 201, 209, 209]}}, "density_of_states": {"bin_width_cm-1": 20, "percent_of_modes": [0, 0, 1, 3, 7, 15, 19, 18, 11, 23, 3]}, "mean_frequency_cm-1": 146, "mean_frequency_by_element_cm-1": {"Zr": 152, "Pd": 143}, "debye_temperature_of_the_mean_frequency_K": 279, "widest_gap_cm-1": 0, "zero_point_energy_meV_per_atom": 27.1, "vibrational_free_energy_meV_per_atom": {"50 K": 27, "100 K": 23, "200 K": 3, "298 K": -29, "600 K": -168, "1000 K": -414}, "vibrational_entropy_J_per_K_mol_atoms": {"50 K": 2.9, "100 K": 11.7, "200 K": 25.9, "298 K": 35.3, "600 K": 52.3, "1000 K": 65.0}, "isochoric_heat_capacity_J_per_K_mol_atoms": {"50 K": 7.6, "100 K": 17.4, "200 K": 22.7, "298 K": 23.9, "600 K": 24.7, "1000 K": 24.8}, "isochoric_specific_heat_at_298_K_J_per_g_K": 0.233, "mean_on_site_force_constant_N_per_m": {"Zr": 131, "Pd": 138}, "rms_displacement_along_one_axis_at_298_K_Å": {"Zr": 0.068, "Pd": 0.069}, "rms_displacement_along_one_axis_at_0_K_Å": {"Zr": 0.036, "Pd": 0.035}, "rms_displacement_by_axis_at_298_K_Å": {"Zr": {"c": 0.07, "perpendicular to c": 0.067}, "Pd": {"c": 0.07, "perpendicular to c": 0.068}}}, "ground_state": {"method": "r²SCAN", "program": "dft", "energy_above_hull_meV_per_atom": 0, "magnetic_order": "none"}, "notes_on_the_results": {"notes": ["The zone's boundary is listed only where a wave doubles the cell. The softest mode there has 79% of its kinetic energy on Pd and 21% on Zr, and moves the atoms mostly perpendicular to c.", "The spectrum has no gap wider than 6 cm⁻¹."]}, "run_times": {"this_property": ["r²SCAN single point, 29 runs: from 12 s (16 atoms, 600 k-points) to 5.1 min (32 atoms, 300 k-points) on 16 vCPUs (AMD EPYC), summing to 90 min.", "phonopy, phonon spectrum and thermal properties from given force constants (16 atoms): 2 s on 4 vCPUs (AMD EPYC).", "phonopy, phonon density of states from given force constants (16 atoms): 1 s on 4 vCPUs (AMD EPYC).", "phonopy, phonon dispersion from given force constants (16 atoms): 1 s on 4 vCPUs (AMD EPYC).", "Together these used 24 vCPU-hours."]}}